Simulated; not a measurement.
{"formula": "RbCaF3", "space_group": "Pm-3m", "property": "relaxed structure and ground state", "method": {"name": "r²SCAN", "program": "VASP 6.6.1", "in_general": "The crystal is relaxed with density functional theory in VASP, a plane-wave PAW code, using r²SCAN, a meta-GGA functional, with spin. DFT starts from a learned potential's guess (PET-MAD or PET-OMat) where that lies near the starting structure, and from the starting structure too where the guess goes far. A few collinear magnetic orders are tried wherever a moment survives, and the relaxation keeps the starting symmetry unless such an order lowers it. All this is at 0 K, for perfectly ordered crystals, without zero-point energy, spin–orbit coupling, a Hubbard U or long-range dispersion forces. VASP gives the energies, forces and stresses, and our own optimiser moves the atoms and the cell, with the stress corrected for the finite cutoff."}, "structure": {"cell": {"a": 4.447}, "sites": [["Rb", "1a", 0, 0, 0], ["Ca", "1b", 0.5, 0.5, 0.5], ["F", "3c", 0, 0.5, 0.5]], "relaxed_in": "r²SCAN", "starting_structure": "a measured one from the Crystallography Open Database", "before_relaxation": {"space_group": "Pm-3m", "cell": {"a": 4.445}, "sites": [["Rb", "1a", 0, 0, 0], ["Ca", "1b", 0.5, 0.5, 0.5], ["F", "3c", 0, 0.5, 0.5]]}}, "values": {"volume_Å3_per_atom": 17.59, "density_g_per_cm3": 3.45, "formation_energy_eV_per_atom": -3.732, "cohesive_energy_eV_per_atom": 4.8, "band_gap_eV": 7.45, "least_direct_gap_eV": 7.58, "magnetic_order": "none"}, "measured": ["Measured at an unlisted temperature: a = 4.445 Å (Journal of Physics C 14, 1713, 1981; COD 1530112). The relaxed volume is 0.1% larger."], "notes_on_the_results": {"notes": ["Relaxed RbCaF₃: space group Pm-3m, 5 atoms in the primitive cell, 17.59 Å³ per atom, 3.45 g/cm³", "Neighbours: Rb has 12 F at 3.14 Å [RbF₁₂ cuboctahedron]. Ca has 6 F at 2.22 Å [CaF₆ octahedron]. F has 2 Ca at 2.22 Å (180° apart) and 4 Rb at 3.14 Å. The shortest Rb–Ca distance is 3.85 Å.", "Formation energy: −3.732 eV per atom, from bcc Rb (space group Im-3m), fcc Ca (space group Fm-3m) and F₂ molecules.", "Magnetism: no moments survive from a start with parallel spins.", "Band gap (r²SCAN): 7.45 eV, indirect, from R to Γ. The least direct gap is 7.58 eV, at Γ."]}, "run_times": {"this_calculation": ["VASP, r²SCAN single point, 2 runs (5 atoms): 19 s (256 k-points) and 53 s (54 k-points, spin-polarised, light settings) on 16 vCPUs (Intel Xeon).", "The learned potential PET-OMat, finite-difference Hessian to precondition DFT's relaxation (5 atoms): 10 s on 4 vCPUs (AMD EPYC).", "VASP, r²SCAN relaxation (5 atoms, 54 k-points, 3 steps): 55 s on 16 vCPUs (AMD EPYC).", "VASP, r²SCAN single point with band energies (5 atoms, 5×5×5 k-mesh, bands at 77 k-points): 56 s on 16 vCPUs (Intel Xeon).", "Together these used 49 vCPU-minutes."]}}